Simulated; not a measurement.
{"formula": "CsZnPO4", "space_group": "Pna2_1", "property": "large polarons", "method": {"name": "r²SCAN, by Fröhlich's model and Feynman's solution of it, from the band masses, the Born charges and the vibrations at Γ", "program": "dft", "known_error": "In our tests on six simple semiconductors and halides, the electrons' coupling lay within 20% of the value that follows from measurements in five (listed by Devreese, arXiv:cond-mat/0004497) and was half of it in CuCl (whose measured phonon we took from memory), and holes, edges of d or f bands and compounds of Pb, Bi or Po weren't tested."}, "notes": ["Masses are in electron masses, at the polar phonons' energy from each band edge, and α is the Fröhlich coupling. The model leaves out short-range forces, which can trap a carrier whatever its α.", "The remaining notes are on the crystal's structure and ground state.", "The gap in r²SCAN is typically 20 to 30% too narrow, by our tests."], "caution": "Some of these results are doubtful; see the notes after them.", "values": {"electron_frohlich_coupling": null, "electron_polaron_binding_meV": null, "electron_polaron_mass_m_e": null, "hole_frohlich_coupling": null, "hole_polaron_binding_meV": null, "hole_polaron_mass_m_e": null, "mean_longitudinal_polar_phonon_meV": null}, "structure": {"cell": {"a": 9.387, "b": 9.269, "c": 5.406}, "sites": [["Cs", "4a", 0.0033, 0.2061, 0], ["Zn", "4a", 0.174, 0.5852, 0.0056], ["P", "4a", 0.1923, 0.4134, 0.5068], ["O", "4a", 0.0306, 0.3928, 0.5098], ["O", "4a", 0.2361, 0.7757, 0.105], ["O", "4a", 0.2362, 0.5411, 0.6743], ["O", "4a", 0.2449, 0.4447, 0.2411]], "relaxed_in": "r²SCAN", "starting_structure": "a calculated one from the Materials Project"}, "ground_state": {"method": "r²SCAN", "program": "dft", "energy_above_hull_meV_per_atom": 0, "magnetic_order": "none"}, "notes_on_the_results": {"notes": ["A vibration at Γ is imaginary, at 30i cm⁻¹, so the crystal would distort. That vibration's kinetic energy is 58% O and 31% Cs.", "ε∞ is 2.59. What follows is for the undistorted crystal, and leaves out any vibration that stays imaginary with the long wave's own field. By the others, 1/ε∞ − 1/ε₀, as a mean over directions, is 0.245. The longitudinal polar modes that screen most lie between 11 and 137 meV. One mean stands for them only roughly. Of all this, only ε∞ counts as a value.", "Electrons, at Γ: the conductivity mass is 0.46, and α uses ⟨√m⟩² = 0.46. Summed over the polar modes, α is 3.59, and with a mean phonon of 36 meV the length √(ħ/2mω) is 15.1 Å. The polaron is bound by 137 meV, and its mass is 1.0. None of these numbers for the electrons counts as a value, since the crystal would distort.", "Holes, at Γ: the conductivity mass is 12, and α uses ⟨√m⟩² = 13, over 2 bands. Summed over the polar modes, α is 18.90, and with a mean phonon of 36 meV the length √(ħ/2mω) is 2.9 Å. The polaron is bound by 1480 meV, and its mass is 63000. With the band's anisotropy, the coupling is taken to add to the polaron's mass as α = 23.21 would in a round band. The bands' mixing, which is left out, would make the polaron heavier. By direction and band, the masses run from about 6.9 to 120 or more, so one mass stands for them only roughly. The polaron's binding and mass are unsure, since so strongly coupled a carrier may well trap itself and hop, which a large polaron's model doesn't describe. None of these numbers for the holes counts as a value, since the crystal would distort."]}, "run_times": {"this_property": ["r²SCAN DFPT Γ-point phonons, permittivity and Born charges with their ground state (28 atoms, 24 k-points, further k-points of its own for the field's response): 2.7 min on 16 vCPUs (Intel Xeon).", "r²SCAN single point with band energies (28 atoms, 24 k-points, bands at 56 k-points): 38 s on 16 vCPUs (Intel Xeon).", "Together these used 54 vCPU-minutes."]}}